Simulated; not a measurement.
{"formula": "CaPd2SbH", "space_group": "Cmcm", "property": "orbital make-up of the electronic states", "method": {"name": "r²SCAN, with Löwdin's projections of the states", "program": "our DFT code", "known_error": "In our tests on 61 crystals, our DFT code and VASP agreed within 0.05 eV on a centre and 1 point on a share nine times in ten, but another choice of orbitals often changes a share by 10 to 60% of itself, and typically moves a centre by 0.1 eV, or by 0.3 for an early metal's d and 0.7 for a metal's p."}, "notes": ["Our DFT code projects the states on free atoms' orbitals, made orthogonal by Löwdin's method, and our own script averages over energy, so counts and shares are approximate.", "A shell's centre is the mean energy of the middle 80% of its filled states, over all its element's atoms, and its marks are the means around their 10% and 90% points. Its count includes its share of the bonds, so a formally empty shell has one too.", "Energies are from the Fermi level, and states are counted down to −12 eV, or −17 for Sb 5s and Sb 5p. A shell may have gaps between its marks, so its centre is a mean and needn't be a level. Weight in a distant band can pull a mark far out, and the centre too.", "Densities of states are of both spins, and are converged to about 5%, except beside narrow peaks and in dips. Those at the Fermi level are averaged over about 0.1 eV, so beside a steep edge they take in its tail.", "The rest of the states lies in shells that aren't named, such as most elements' outer s, or in no orbital, as between the atoms. Most metals' empty p shells aren't projected on, so their neighbours' counts and shares take in part of that weight.", "The empty d shell of Ca is projected on for the shares, and not for the counts.", "The d shell of Ca is wide enough to take in part of the neighbours' states, so its weight at the Fermi level can be too high.", "These states are calculated without spin–orbit coupling, which would split Sb 5p."], "structure": {"cell": {"a": 4.1, "b": 11.364, "c": 7.507}, "sites": [["Ca", "4c", 0, 0.452, 0.25], ["Pd", "8f", 0, 0.1508, 0.0536], ["Sb", "4c", 0, 0.7308, 0.25], ["H", "4a", 0, 0, 0]], "relaxed_in": "r²SCAN", "starting_structure": "a calculated one from the Alexandria database"}, "values": {"filled_shells": {"Pd 4d": {"electrons_per_atom": 9.4, "centre_eV": -3.31, "lower_mark_eV": -5.2, "upper_mark_eV": -1.9}, "Sb 5s": {"electrons_per_atom": 1.6, "centre_eV": -10.11, "lower_mark_eV": -11.0, "upper_mark_eV": -3.9}, "Sb 5p": {"electrons_per_atom": 3.8, "centre_eV": -3.61, "lower_mark_eV": -5.6, "upper_mark_eV": -0.6}, "H 1s": {"electrons_per_atom": 1.3, "centre_eV": -5.69, "lower_mark_eV": -6.8, "upper_mark_eV": -1.2}}, "states_at_the_fermi_level_per_eV_per_atom": 0.29, "mean_states_per_eV_per_atom_in_ranges_from_the_fermi_level": {"−1.5 to 0 eV": 0.37, "−0.3 to 0 eV": 0.28, "0 to 0.3 eV": 0.35, "0 to 1.5 eV": 0.24}, "shares_at_the_fermi_level_percent": {"Sb 5p": 38, "Pd 4d": 33, "Ca 3d": 15, "H 1s": 3, "Sb 5s": 2, "the rest": 9}, "states_at_the_fermi_level_per_eV_per_atom_of_its_element": {"Ca 3d": 0.21, "Pd 4d": 0.24, "Sb 5s": 0.032, "Sb 5p": 0.55, "H 1s": 0.036}}, "ground_state": {"method": "r²SCAN", "program": "our DFT code", "energy_above_hull_meV_per_atom": 7, "magnetic_order": "none"}, "notes_on_the_results": {"notes": ["Within 1.5 eV of the Fermi level the density of states, per eV and atom and averaged over about 0.1 eV, is highest (0.54) at −0.90 eV. Within 1.5 eV of the Fermi level it is lowest (0.10) at the upper end of that range."]}, "run_times": {"this_property": ["Our DFT code, r²SCAN single point with density of states, 2 runs (10 atoms, 405 k-points, 2,601-point k-mesh for the density of states): 30 to 39 s each on 16 vCPUs (Intel Xeon).", "Of these, the runs added for the analysis of the shells (methods run: r²SCAN) used 8.0 vCPU-minutes.", "Of these, the runs added for the analysis of the Fermi level (methods run: r²SCAN) used 10 vCPU-minutes.", "A calculation may also rest on runs that weren't added for it."]}}